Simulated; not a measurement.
{"formula": "Ag2CrS2F", "space_group": "P-3m1", "property": "infrared spectrum", "method": {"name": "r²SCAN, from the harmonic vibrations at Γ and the Born charges, with those charges from Berry phases, and with the electronic permittivity in PBEsol+U (U = 2.8 eV on Cr)", "program": "dft", "known_error": "In our tests of r²SCAN on 200 measured infrared and Raman lines of 41 crystals, half of the frequencies were within 1.6% and nine in ten within 7%, soft ones worst, but no intensity was compared with a measurement; none of those tests was on a magnet."}, "notes": ["By symmetry, the optical modes are 2A1g + 2Eg, seen in Raman spectra alone; and 3A2u + 3Eu, seen in infrared spectra alone.", "Only a few kinds of bond are examined in naming a mode's motion, so it may also stretch others.", "The lines are at their harmonic, transverse frequencies. Stability away from Γ wasn't calculated. Intensities are areas, averaged over directions and for a mole of the formula as it's written. A relative one has the largest as 100, and is null where symmetry forbids the line. Brackets give the direction of the field that is absorbed. Only the main shares of the kinetic energy are given.", "The remaining notes are on the crystal's structure and ground state.", "r²SCAN can choose the wrong magnetic order, or give one to a crystal that really has none."], "caution": "Some of these results are doubtful; see the notes after them.", "structure": {"cell": {"a": 3.542, "c": 9.064}, "sites": [["Ag", "2d", "1/3", "2/3", 0.3431], ["Cr", "1a", 0, 0, 0], ["S", "2d", "1/3", "2/3", 0.8548], ["F", "1b", 0, 0, 0.5]], "relaxed_in": "r²SCAN", "starting_structure": "a calculated one, made by putting other elements into a structure from the Materials Project or the Crystallography Open Database and relaxing it with the learned potential PET-OMat"}, "values": {"infrared_active_lines": 6, "strongest_line_cm-1": 288, "its_intensity_km_per_mol": 1177, "total_intensity_km_per_mol": 1832, "highest_polar_longitudinal_frequency_cm-1": 342, "lines": [{"frequency_cm-1": 25, "symmetry": "Eu (⊥ c)", "relative_intensity": 1, "raman_active": false, "kinetic_energy": "S 38%, Cr 26%, Ag 23%"}, {"frequency_cm-1": 60, "symmetry": "Eg", "relative_intensity": null, "raman_active": true, "kinetic_energy": "Ag 100%"}, {"frequency_cm-1": 107, "symmetry": "A1g", "relative_intensity": null, "raman_active": true, "kinetic_energy": "Ag 99%"}, {"frequency_cm-1": 126, "symmetry": "A2u (∥ c)", "relative_intensity": 2, "raman_active": false, "kinetic_energy": "S 34%, Ag 34%, Cr 32%"}, {"frequency_cm-1": 143, "symmetry": "Eu (⊥ c)", "relative_intensity": 15, "raman_active": false, "kinetic_energy": "F 80%, Ag 16%"}, {"frequency_cm-1": 219, "symmetry": "A2u (∥ c)", "relative_intensity": 35, "raman_active": false, "kinetic_energy": "F 91%"}, {"frequency_cm-1": 228, "symmetry": "Eg", "relative_intensity": null, "raman_active": true, "kinetic_energy": "S 100%", "motion": "stretches Cr–S"}, {"frequency_cm-1": 288, "symmetry": "Eu (⊥ c)", "relative_intensity": 100, "raman_active": false, "kinetic_energy": "Cr 56%, S 43%", "motion": "stretches Cr–S"}, {"frequency_cm-1": 300, "symmetry": "A1g", "relative_intensity": null, "raman_active": true, "kinetic_energy": "S 99%", "motion": "stretches Cr–S"}, {"frequency_cm-1": 340, "symmetry": "A2u (∥ c)", "relative_intensity": 1, "raman_active": false, "kinetic_energy": "Cr 50%, S 47%", "motion": "stretches Cr–S"}]}, "ground_state": {"method": "r²SCAN", "program": "dft", "energy_above_hull_meV_per_atom": 202, "magnetic_order": "antiferromagnetic", "kind_of_order_is_decided_in_this_method": false}, "notes_on_the_results": {"notes": ["HSE06 gave no electronic permittivity. The response to a field didn't converge with the k-points of our usual mesh, and no finer one was run. So PBEsol stood in for HSE06, with a U of 2.8 eV on Cr. In our tests PBEsol+U's value was 8 to 34% above HSE06's in seven magnets, and 81% in one with a narrow gap, so it doesn't compare well with another crystal's in HSE06.", "The Born charges, as means over directions and each element's atoms, are 1.46 for Ag, 2.58 for Cr, −1.88 for S and −1.73 for F. A line's dipole needn't follow from the mean Born charges, since their principal values run from 0.86 to 3.45 for Cr, from −2.38 to −0.90 for S and from −2.58 to −1.31 for F.", "The remaining notes are on the crystal's structure and ground state.", "The magnetic order is undecided, since the lowest states are too close to rank with confidence.", "The gap depends on the order: in r²SCAN and on the same k-points, another state, with a net moment of 3.0 μB per formula unit, has a gap that is 0.22 eV narrower.", "Without a U, the gap in r²SCAN of a compound with moments on an open d shell can be several times too narrow."]}, "run_times": {"this_property": ["r²SCAN finite-difference Γ-point phonons with their ground state, 2 runs (12 atoms, spin-polarised): 74 s (144 k-points) and 3.4 min (576 k-points) on 16 vCPUs (AMD EPYC).", "r²SCAN single point with Berry-phase polarisation (12 atoms, 242 k-points, spin-polarised): 13 s on 4 vCPUs (AMD EPYC).", "r²SCAN single point with Berry-phase polarisation, 6 runs (12 atoms, 242 k-points, spin-polarised): 16 to 23 s each on 16 vCPUs (AMD EPYC), summing to 2.0 min.", "HSE06 single point (12 atoms, 36 k-points, spin-polarised): 15 s on 16 vCPUs (AMD EPYC).", "HSE06 DFPT permittivity and Born charges with their ground state (12 atoms, 36 k-points, spin-polarised): 10 min on 32 vCPUs (AMD EPYC).", "PBEsol+U single point, 13 runs (12 atoms, spin-polarised): from 5 s (27 k-points, light settings) to 16 s (98 k-points) on 4 vCPUs (AMD EPYC), summing to 2.2 min.", "PBEsol+U search for the lowest filling of the orbitals, 2 runs (12 atoms, 16 k-points, spin-polarised, light settings): 4 to 6 s each on 4 vCPUs (AMD EPYC).", "PBEsol+U single point with band energies (12 atoms, 242 k-points, bands at 77 k-points, spin-polarised): 13 s on 16 vCPUs (AMD EPYC).", "PBEsol+U single point with band energies (12 atoms, 242 k-points, bands at 4 k-points, spin-polarised): 14 s on 4 vCPUs (AMD EPYC).", "PBEsol+U DFPT permittivity and Born charges with their ground state (12 atoms, 242 k-points, further k-points of its own for the field's response, spin-polarised): 61 s on 16 vCPUs (AMD EPYC).", "Together these used 7.8 vCPU-hours."]}}